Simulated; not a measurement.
{"formula": "CaLa2GaO", "space_group": "P4/mmm", "property": "orbital make-up of the electronic states", "method": {"name": "r²SCAN, with Löwdin's projections of the states", "program": "our DFT code", "known_error": "In our tests on 61 crystals, our DFT code and VASP agreed within 0.05 eV on a centre and 1 point on a share nine times in ten, but another choice of orbitals often changes a share by 10 to 60% of itself, and typically moves a centre by 0.1 eV, or by 0.3 for an early metal's d and 0.7 for a metal's p."}, "notes": ["Our DFT code projects the states on free atoms' orbitals, made orthogonal by Löwdin's method, and our own script averages over energy, so counts and shares are approximate.", "A shell's centre is the mean energy of the middle 80% of its filled states, over all its element's atoms, and its marks are the means around their 10% and 90% points. Its count includes its share of the bonds, so a formally empty shell has one too.", "What a shell has below the lowest energy that is counted, as in the 2s bands of N, O and F, is left out, so its count can be short.", "Energies are from the Fermi level, and states are counted down to −12 eV, or −17 for Ga 4s. A shell may have gaps between its marks, so its centre is a mean and needn't be a level. Weight in a distant band can pull a mark far out, and the centre too.", "Densities of states are of both spins, and are converged to about 5%, except beside narrow peaks and in dips. Those at the Fermi level are averaged over about 0.1 eV, so beside a steep edge they take in its tail.", "The rest of the states lies in shells that aren't named, such as most elements' outer s, or in no orbital, as between the atoms. Most metals' empty p shells aren't projected on, so their neighbours' counts and shares take in part of that weight.", "The empty d shell of Ca is projected on for the shares, and not for the counts.", "The d shells of Ca and La are wide enough to take in part of the neighbours' states, so their weight in the filled states and at the Fermi level can be too high.", "The f shell of La is empty in the free atom, so its count is mixed in from other states, and its weight in the filled states and at the Fermi level depends much on the projection."], "structure": {"cell": {"a": 5.03, "c": 4.755}, "sites": [["Ca", "1a", 0, 0, 0], ["La", "2e", 0, 0.5, 0.5], ["Ga", "1c", 0.5, 0.5, 0], ["O", "1b", 0, 0, 0.5]], "relaxed_in": "r²SCAN", "starting_structure": "a calculated one from the Alexandria database"}, "values": {"filled_shells": {"La 5d": {"electrons_per_atom": 2.1, "centre_eV": -2.01, "lower_mark_eV": -6.0, "upper_mark_eV": -0.3}, "La 4f": {"electrons_per_atom": 0.1, "centre_eV": -2.61, "lower_mark_eV": -5.9, "upper_mark_eV": -0.3}, "Ga 4s": {"electrons_per_atom": 1.3, "centre_eV": -5.82, "lower_mark_eV": -6.2, "upper_mark_eV": -5.1}, "Ga 4p": {"electrons_per_atom": 2.5, "centre_eV": -1.39, "lower_mark_eV": -2.2, "upper_mark_eV": -0.7}, "O 2p": {"electrons_per_atom": 4.9, "centre_eV": -5.69, "lower_mark_eV": -6.4, "upper_mark_eV": -4.8}}, "states_at_the_fermi_level_per_eV_per_atom": 0.47, "mean_states_per_eV_per_atom_in_ranges_from_the_fermi_level": {"−1.5 to 0 eV": 0.62, "−0.3 to 0 eV": 0.36, "0 to 0.3 eV": 0.65, "0 to 1.5 eV": 1.06}, "shares_at_the_fermi_level_percent": {"La 5d": 66, "Ca 3d": 18, "La 4f": 7, "Ga 4p": 4, "O 2p": 1, "the rest": 4}, "states_at_the_fermi_level_per_eV_per_atom_of_its_element": {"Ca 3d": 0.41, "La 5d": 0.78, "La 4f": 0.085, "Ga 4s": 0.002, "Ga 4p": 0.084, "O 2p": 0.027}}, "ground_state": {"method": "r²SCAN", "program": "our DFT code", "energy_above_hull_meV_per_atom": 74, "magnetic_order": "none"}, "notes_on_the_results": {"notes": ["Within 1.5 eV of the Fermi level the density of states, per eV and atom and averaged over about 0.1 eV, is highest (1.59) at +1.40 eV. Within 1.5 eV of the Fermi level it is lowest (0.30) at −0.35 eV."]}, "run_times": {"this_property": ["Our DFT code, r²SCAN single point with density of states, 2 runs (5 atoms, 392 k-points, 2,366-point k-mesh for the density of states): 24 to 26 s each on 4 vCPUs (AMD EPYC).", "Of these, the runs added for the analysis of the shells (methods run: r²SCAN) used 1.7 vCPU-minutes.", "Of these, the runs added for the analysis of the Fermi level (methods run: r²SCAN) used 96 vCPU-seconds.", "A calculation may also rest on runs that weren't added for it."]}}